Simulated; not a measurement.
{"formula": "GaTi3N2", "space_group": "P6_3/mmc", "property": "dilute substitutional solute", "of": {"solute": "Rh"}, "method": {"name": "r²SCAN supercell, relaxed in a fixed cell and corrected for its strain", "program": "dft", "known_error": "In pure non-magnetic metals, plain r²SCAN missed 22 measured heats of solution by 0.13 eV on average and up to 0.5, 32 changes of volume by 0.6 Å³ and up to 3.8, with transition metals' the worst, and 18 bindings with a vacancy by 0.07 eV and up to 0.2, and all three heats at saturation were 0.3 to 0.7 eV too high; no compound was checked."}, "notes": ["One atom of Rh took the place of one of Ga or Ti or N in a supercell of 108 atoms that repeats every 9.0 Å, and the atoms were relaxed in the fixed cell. Each of four unlike sites was calculated.", "An element's sites are numbered in the order in which the structure lists them."], "values": {"replaces": "Ga", "heat_of_solution_from_its_element_eV": -0.43, "chemical_potential_of_the_replaced_atom_for_that_heat_from_its_element_eV": -0.75, "heat_of_solution_at_saturation_eV": 0.81, "change_of_volume_Å3_per_solute_atom": -0.1}, "structure": {"cell": {"a": 2.998, "c": 18.118}, "sites": [["Ga", "2b", 0, 0, 0.25], ["Ti", "2a", 0, 0, 0], ["Ti", "4f", "1/3", "2/3", 0.1308], ["N", "4f", "1/3", "2/3", 0.5687]], "relaxed_in": "r²SCAN", "starting_structure": "a calculated one from the Open Quantum Materials Database"}, "ground_state": {"method": "r²SCAN", "program": "dft", "energy_above_hull_meV_per_atom": 21, "magnetic_order": "none"}, "notes_on_the_results": {"notes": ["Its heat of solution on Ga is −0.43 eV, counted from fcc Rh (space group Fm-3m), so dissolving it gives off heat. By these energies the host lies above a mixture of other phases, and so can't grow in equilibrium. The conditions that those would set stand in for its growth, and of them the one that favours the solute most is taken, with a chemical potential, counted from the element at 0 K, of −0.75 eV for Ga, in equilibrium with solid Ti₂GaN from the Materials Project, solid GaTi₄N₃ (structure by analogy) and solid Ti₆N₅ from Alexandria. The heat would be 0.69 eV on Ti2, 2.82 eV on N and 4.33 eV on Ti1, in the growth that favours each. So those differences needn't be site preferences. The Rh prefers the site of Ga to that of Ti2 by 1.75 eV where the host is grown poorest in Ga or N, and the site of Ga to that of Ti2 by 0.49 eV where it is poorest in Ti. At saturation the heat on Ga is 0.81 eV, with chemical potentials, counted from the elements at 0 K, of −1.23 eV for Rh and −0.75 eV for Ga, in equilibrium with solid Ti₂GaN from the Materials Project, solid GaTi₄N₃ (structure by analogy), solid Ti₆N₅ from Alexandria and solid Rh₂TiGa from OQMD. That heat depends on how stable solid GaTi₄N₃, solid Ti₆N₅ and solid Rh₂TiGa really are, for which only a predicted structure was used. The higher the heat at saturation, the less dissolves. The host lies 21 meV per atom above its competing phases of other formulas, and is taken as level with them for the chemical potentials, which is a convention: setting them by the host and some of those phases could move a heat by many times that much.", "With the Rh on Ga, relaxing moves the nearest atoms: 6 Ti by 0.02 Å outwards; 6 Ga by 0.12 Å inwards. The Rh stays on the site, and as nearest neighbours has 6 Ti at 2.79 Å and 6 Ga at 2.87 Å. By the cell's stress and the host's bulk modulus, each atom of Rh would hardly change the crystal's volume, by −0.1 Å³. The Rh has next to no moment.", "On Ti2 the Rh would change the volume by −1.6 Å³, and has 3 N at 2.24 Å and 3 Ga at 2.61 Å. On N it would change the volume by +16.7 Å³, ends 0.90 Å off the site, and has 3 Ti at 2.20 Å. On Ti1 it would change the volume by +6.0 Å³, and has 6 N at 2.02 to 2.63 Å.", "No site between the atoms was calculated. Each cell was relaxed again after the Rh had been pushed 0.3 Å off its place, so that no symmetry could hold it. That lowered the cell's energy by 0.30 eV for the lone Rh on Ti1, and the results above are for that form. A lower form may still have been missed. Zero-point motion and the entropy of vibrations are left out."]}, "run_times": {"this_property": ["Choice of a supercell: 2 s on 16 vCPUs (AMD EPYC).", "r²SCAN single point, 3 runs (12 atoms, 1,764 k-points): 14 to 35 s each on 4 vCPUs, summing to 65 s.", "r²SCAN single point, 10 runs (108 atoms): from 2.4 min (18 k-points, spin-polarised) to 30 min (196 k-points) on 16 vCPUs (Intel Xeon), summing to 71 min.", "r²SCAN relaxation in a fixed cell, 13 runs (108 atoms, 18 k-points): from 43 s (4 steps) to 6.0 min (6 steps) on 16 vCPUs, summing to 39 min.", "Together these used 29 vCPU-hours.", "Its runs, timed or not, include those on the perfect crystal, but not any shared ones behind its elements' energies and its competing phases."]}}